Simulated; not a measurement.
{"formula": "BaCe2ZnP4", "space_group": "Cmcm", "property": "Bader charges", "method": {"name": "r²SCAN+rVV10, with Bader's analysis of the density", "program": "our DFT code", "known_error": "In our tests on over 100 crystals, our DFT code's and VASP's mean charges of an element differed by 0.01 e in the median, and by about 0.3 e at most, in perchlorates, where our DFT code's match a calculation with all the electrons."}, "notes": ["Sites are numbered by element in the order of the structure's list, and are given only where an element's atoms differ by 0.05 e or more.", "A Bader charge is not an oxidation state: in a salt it's usually smaller, and in an alloy it also counts how the atoms share the space.", "Our own script averages the atoms' charges, and gives any maximum of the density on a bond between two like atoms of a non-metal or metalloid to those atoms.", "The remaining notes are on the crystal's structure and ground state.", "r²SCAN leaves the 4f electron of trivalent Ce at the Fermi level, which can make an insulator a metal. A partly filled 4f shell has several states in r²SCAN, and a calculation can end in one that is up to 0.1 eV per atom above the lowest."], "caution": "The crystal's structure or ground state is in some doubt; see the notes after the results.", "values": {"mean_charges_e": {"Ba": 1.39, "Ce": 1.71, "Zn": 0.52, "P": -1.33}, "charges_of_unlike_sites_e": {"P1": -1.43, "P2": -1.26, "P3": -1.31}, "mean_basin_volumes_Å3": {"Ba": 27.2, "Ce": 19.7, "Zn": 13.9, "P": 29.5}}, "structure": {"cell": {"a": 4.13, "b": 13.932, "c": 13.795}, "sites": [["Ba", "4c", 0, 0.1088, 0.25], ["Ce", "8f", 0, 0.3674, 0.0571], ["Zn", "4c", 0, 0.8414, 0.25], ["P", "4a", 0, 0, 0], ["P", "4c", 0, 0.433, 0.25], ["P", "8f", 0, 0.2599, 0.6125]], "relaxed_in": "r²SCAN+rVV10", "starting_structure": "a calculated one from the Alexandria database"}, "ground_state": {"method": "r²SCAN+rVV10", "program": "our DFT code", "energy_above_hull_meV_per_atom": 45, "magnetic_order": "none"}, "notes_on_the_results": {"notes": ["The remaining notes are on the crystal's structure and ground state.", "At its size, the gap in r²SCAN+rVV10 is typically 20 to 40% too narrow, by our tests, and can be under half the real one.", "Its Ce comes out tetravalent, with no moment, which is doubtful in a compound without N, O, F or Cl: in our tests Ce was trivalent in all 30 such compounds that had a gap and a measured structure, though most of their formulas ask for that. So the real crystal, if it exists, may have moments on Ce, and then a narrower gap or none, whatever the method's usual error."]}, "run_times": {"this_property": ["Our DFT code, r²SCAN+rVV10 single point with Bader charges (16 atoms, 96 k-points): 2.1 min on 4 vCPUs (Intel Xeon)."]}}